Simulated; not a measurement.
{"formula": "SnGe", "space_group": "F-43m", "property": "Raman spectrum", "method": {"name": "harmonic modes at Γ, from force constants by perturbation theory in r²SCAN", "program": "The DFT code, with our own scripts for the modes and their symmetries", "known_error": "In our tests on 8 metals, half of 23 measured Raman lines were met within 2.1%, but three were 13 to 15% off."}, "notes": ["The lines' areas aren't calculated.", "The k-points can move a metal's low modes far: in our tests a denser mesh raised one by half in one metal, and made a large imaginary one real in another.", "The values leave out spin–orbit coupling.", "The remaining notes are on the crystal's structure and ground state.", "r²SCAN puts grey tin, the reference for Sn, about 0.1 eV per atom too far below white tin, the metal (against the real difference in Mehl et al., arXiv:2010.07168). So a metal's formation energy can be about 0.1 eV too high for each Sn atom, as our fit to measured intermetallics also finds, with a wide scatter. That changes its energy above the hull only where elemental Sn is a competing phase."], "caution": "Some of these results are doubtful; see the notes after them.", "structure": {"cell": {"a": 6.129}, "sites": [["Sn", "4a", 0, 0, 0], ["Ge", "4c", 0.25, 0.25, 0.25]], "relaxed_in": "r²SCAN", "starting_structure": "a calculated one from the Alexandria database"}, "values": {"lines_allowed_by_symmetry": 1, "strongest_line_cm-1": 236, "strongest_line_percent_of_area": null, "strongest_line_efficiency_1e-9_per_cm_per_sr": null, "total_efficiency_1e-9_per_cm_per_sr": null, "lines": [{"frequency_cm-1": 236, "symmetry": "T2", "kinetic_energy_and_motion": "Ge 62%, Sn 38%"}], "optical_modes_by_where_symmetry_allows_them": {"Raman and infrared": "T2"}}, "ground_state": {"method": "r²SCAN", "program": "dft", "energy_above_hull_meV_per_atom": 30, "magnetic_order": "none"}, "notes_on_the_results": {"notes": ["In r²SCAN the crystal has no gap, so any laser would be in resonance.", "A separate calculation of its harmonic spectrum, by frozen waves, found no imaginary mode at its own wavevectors.", "The remaining notes are on the crystal's structure and ground state.", "Only estimates put some other structures of this formula higher, so one may still be lower. They rest partly on a stored DFT result in the DFT code's r²SCAN+rVV10, shifted by a fit to the scale of the DFT code's r²SCAN, and partly on a structure that a learned potential relaxed, and DFT didn't.", "The ground state's bands, in r²SCAN, touch or overlap only slightly, and that functional can close a real gap."]}, "run_times": {"this_property": ["r²SCAN DFPT Γ-point phonons with their ground state (2 atoms, 15×15×15 k-mesh): 40 s on 16 vCPUs (AMD EPYC)."]}}